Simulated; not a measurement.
{"material": "amorphous SiO₂/largely crystalline HfO₂ with an oxide layer of 75% Al and 25% Ac", "family": "dipole layers between amorphous silica and largely crystalline hafnia", "design": {"dopant": "Ac", "codopant": "Al", "share": 75}, "added_cations_1e14_per_cm2": {"Ac": 1.81, "Al": 5.44}, "method": "Learned potentials made this structure. NEP89 quenched the two films, and PET-MAD relaxed them, and then, with every mass set to 25 u, melted the middle of the stack at 5000 K, held it at 3200 K for 4.5 ps, cooled it to 1400 K in 9 ps and then to 100 K, and relaxed it. r²SCAN at 500 eV (PAW, Γ point, dipole correction) then relaxed it for up to 12 steps, towards 0.12 eV/Å. Atoms tagged 0 stayed where the potentials put them, and those tagged 2 moved as one body. The undoped stacks' and crystalline oxides' values were calculated beforehand in the DFT code, with the same PAW files. A threshold shift is the vacuum step of a blank, which is the same stack with a layer of HfO₂, less this stack's.", "check_against_measurements": "This method missed its check: for six elements, differences between mean shifts were 0.32 V off, where 0.25 was allowed and predicting no change gives 0.44. That supports a large change's direction, and not its size. The other quantities are unchecked. No measured shift was compared for Ac. Measured with Al alone, in other stacks: +40 mV for each 10¹⁴/cm² (Suarez-Segovia et al., IEEE Electron Device Letters), and +0.12 V for 0.56 nm of its oxide (Zheng et al., IEEE Transactions on Electron Devices, 2022).", "limits": "There is no silicon channel, gate metal or fixed charge, and the layer was put at the interface by hand. The potentials have no explicit long-range electrostatics. PET-MAD's energies favour large dipoles more than r²SCAN's do, so it probably exaggerates differences between layers. The slab's free faces can set its gap. The melt's height is fixed by an assumed volume for each oxide, which the added thickness mostly repeats.", "note": "This is one small glass. Its step scatters from glass to glass by 0.6 to 1.2 V, depending on the layer, so only the mean of many is a prediction. A state's shares are as the DFT code divides it among the atoms, and another division would give other shares.", "zero_of_the_shifts": "The blank only adds HfO₂ to HfO₂, which should shift nothing, yet its vacuum step lies 0.26 ± 0.05 V from that of the stack with no layer, for an unknown cause. So the zero of these shifts is unsure by about that much, and those from the blank were mostly more negative than the measured ones. This layer's mean shift is negative from the blank and positive from the stack with no layer, so the calculation doesn't show which way it moves a threshold.", "threshold_shift_of_all_cells_V": {"mean": -0.082, "standard_error": 0.082, "cells": 128, "mean_from_the_stack_with_no_layer": 0.183}, "r2SCAN": {"vacuum_step_hafnia_less_silica_eV": -1.421, "slab_gap_eV": 3.929, "highest_filled_state_shares": {"O": 0.95, "Si": 0.03, "Hf": 0.0, "Al": 0.01, "Ac": 0.01}, "lowest_empty_state_shares": {"O": 0.37, "Si": 0.0, "Hf": 0.59, "Al": 0.01, "Ac": 0.03}, "threshold_shift_V": 0.967, "largest_force_left_eV_per_angstrom": 0.098, "dopants": {"Ac": {"effective_coordination_number": 5.34, "oxygen_bond_angstrom": 2.472, "share_of_its_oxygens_on_Si": 0.27, "share_of_its_oxygens_on_Hf": 0.73}, "Al": {"effective_coordination_number": 4.13, "oxygen_bond_angstrom": 1.795, "share_of_its_oxygens_on_Si": 0.38, "share_of_its_oxygens_on_Hf": 0.57}}, "Si_O_Si_bridges": 41, "oxygens_on_one_Si": 14, "O_O_bonds": 0}, "structure_from_the_learned_potentials": {"cell_angstrom": [10.5, 10.5, 29.0], "elements": "O O Si Si Si O O O Si O O Si O O Si O Si O Si Si O O O O O Si O Si O O O O Si O Si Si O O Si O O O O Si O O O O O O Si O O Si O O O O O O Si O Si O Si Si O O O Si Si O O O O O O O Hf O O Hf O Hf O Hf Hf O Hf O Hf Hf O O Hf O O O Hf O O O O O O Hf O O Hf O O Hf O O Hf O Hf O Hf O Hf Hf Hf O Hf O Hf O O O Hf O O O O O O O O O Hf O O Hf O O Al O Ac Al Al O Al Ac O O Al O O O O Al O O", "tags": "11100011100110011011101000011110000000100010011110101111001111101011100022111121112122111221121122212221122111211111211112212211121212112211111211111111111111111111", "positions_angstrom": [[3.205, 0.369, 10.207], [8.912, 2.382, 12.251], [0.858, 7.074, 11.027], [5.177, 0.056, 6.974], [10.236, 8.836, 7.36], [8.065, 0.122, 8.673], [2.862, 4.08, 12.47], [1.049, 9.333, 13.252], [5.764, 5.397, 12.122], [1.141, 4.42, 7.753], [4.697, 5.555, 5.793], [0.792, 2.401, 14.833], [8.572, 4.651, 10.831], [2.021, 5.082, 5.388], [1.091, 3.98, 6.187], [1.542, 8.57, 10.848], [4.907, 10.424, 12.736], [6.965, 6.523, 6.936], [9.375, 10.356, 9.694], [4.731, 4.062, 9.425], [1.253, 6.221, 9.734], [5.476, 10.496, 8.537], [8.103, 6.804, 9.359], [4.266, 1.364, 6.574], [8.49, 2.088, 6.944], [3.159, 6.142, 5.919], [2.283, 10.496, 5.603], [4.776, 0.773, 9.845], [0.334, 4.232, 11.909], [0.187, 0.871, 9.916], [6.928, 8.283, 15.836], [9.384, 10.019, 6.564], [2.674, 8.983, 6.117], [4.204, 9.258, 6.694], [2.622, 1.268, 6.587], [8.585, 3.684, 6.6], [8.774, 4.814, 7.78], [2.877, 6.382, 7.506], [1.798, 1.137, 9.728], [6.706, 0.15, 6.367], [2.934, 7.616, 5.235], [1.292, 8.655, 6.948], [1.945, 6.932, 12.472], [8.154, 0.487, 7.095], [1.854, 2.555, 6.008], [8.787, 9.952, 11.103], [3.178, 4.491, 9.258], [4.736, 1.345, 13.485], [4.886, 2.414, 9.613], [9.471, 7.399, 7.167], [1.592, 3.229, 12.034], [7.084, 4.106, 6.009], [7.029, 6.446, 11.83], [9.222, 3.94, 12.15], [5.514, 0.228, 11.238], [4.364, 8.768, 15.575], [10.009, 3.853, 5.754], [5.543, 4.683, 8.157], [6.055, 9.712, 13.736], [9.787, 6.965, 11.38], [8.341, 6.249, 10.86], [4.607, 6.134, 12.989], [2.192, 8.714, 12.335], [2.164, 1.002, 8.146], [5.827, 9.394, 15.397], [2.068, 5.464, 8.569], [1.162, 2.208, 13.28], [1.91, 2.46, 10.66], [5.286, 4.911, 10.66], [8.352, 6.4, 7.799], [6.032, 5.204, 6.683], [10.206, 9.215, 8.94], [9.468, 3.438, 22.12], [1.962, 10.298, 21.502], [9.07, 1.367, 19.904], [4.056, 5.28, 17.107], [3.004, 8.339, 20.011], [1.649, 9.542, 15.876], [3.405, 8.699, 21.95], [8.775, 4.778, 13.457], [7.83, 4.548, 20.173], [8.743, 7.858, 16.395], [10.047, 8.782, 23.765], [5.999, 3.862, 20.764], [1.993, 1.704, 23.427], [3.174, 1.662, 21.764], [5.824, 2.812, 14.378], [4.936, 5.776, 20.818], [5.85, 4.349, 17.247], [4.222, 3.48, 21.916], [8.78, 1.519, 21.916], [2.204, 10.328, 19.404], [7.845, 9.168, 20.2], [6.904, 4.855, 22.661], [6.049, 0.026, 20.857], [7.7, 3.641, 17.594], [9.859, 7.132, 21.879], [7.306, 7.845, 23.692], [6.03, 6.719, 22.74], [10.093, 3.348, 18.379], [9.973, 10.274, 21.625], [1.598, 3.654, 21.627], [2.074, 8.75, 23.58], [6.683, 2.054, 21.32], [0.606, 8.879, 19.578], [0.72, 7.025, 23.34], [1.816, 6.914, 21.642], [4.205, 0.552, 19.793], [6.791, 7.518, 19.498], [2.564, 5.413, 19.741], [1.986, 5.129, 23.65], [9.504, 10.014, 19.41], [5.214, 8.232, 18.607], [2.413, 5.059, 14.984], [8.94, 5.002, 18.503], [2.114, 1.9, 19.91], [8.813, 5.342, 21.881], [6.531, 4.596, 15.383], [1.233, 3.696, 19.411], [1.835, 4.117, 17.479], [1.119, 6.962, 19.64], [3.117, 5.275, 21.941], [0.605, 3.487, 23.321], [5.969, 0.329, 16.226], [8.476, 8.642, 22.287], [9.989, 1.522, 23.608], [4.999, 1.173, 17.973], [10.353, 5.268, 20.204], [3.168, 0.052, 17.497], [7.473, 10.435, 22.284], [4.067, 6.565, 18.696], [10.009, 5.313, 23.661], [8.347, 7.072, 18.358], [5.49, 8.49, 21.503], [7.526, 6.933, 21.309], [6.07, 5.806, 18.57], [4.035, 6.865, 23.002], [4.401, 0.123, 22.188], [6.59, 0.576, 18.864], [2.147, 2.228, 15.779], [0.641, 5.435, 16.163], [8.948, 9.519, 17.562], [4.647, 2.876, 16.216], [0.781, 10.372, 23.214], [8.967, 5.558, 16.25], [7.722, 2.412, 14.906], [1.5, 0.66, 16.578], [10.382, 3.682, 15.282], [8.603, 0.314, 13.143], [3.069, 8.863, 16.671], [3.1, 3.905, 16.279], [5.268, 3.064, 18.875], [8.314, 4.31, 15.045], [8.601, 1.53, 17.148], [2.562, 7.525, 17.684], [0.24, 6.172, 17.982], [2.993, 5.572, 13.308], [9.276, 9.193, 14.898], [0.013, 1.103, 15.45], [3.633, 9.372, 12.603], [6.082, 3.97, 12.867], [0.477, 8.847, 14.795], [0.28, 7.232, 15.42], [0.674, 0.528, 18.154]]}, "structure_after_r2SCAN": {"cell_angstrom": [10.5, 10.5, 29.0], "elements": "O O Si Si Si O O O Si O O Si O O Si O Si O Si Si O O O O O Si O Si O O O O Si O Si Si O O Si O O O O Si O O O O O O Si O O Si O O O O O O Si O Si O Si Si O O O Si Si O O O O O O O Hf O O Hf O Hf O Hf Hf O Hf O Hf Hf O O Hf O O O Hf O O O O O O Hf O O Hf O O Hf O O Hf O Hf O Hf O Hf Hf Hf O Hf O Hf O O O Hf O O O O O O O O O Hf O O Hf O O Al O Ac Al Al O Al Ac O O Al O O O O Al O O", "tags": "11100011100110011011101000011110000000100010011110101111001111101011100022111121112122111221121122212221122111211111211112212211121212112211111211111111111111111111", "positions_angstrom": [[3.225, 0.43, 10.224], [9.124, 2.505, 12.181], [0.929, 7.166, 10.972], [5.177, 0.056, 6.974], [10.236, 8.836, 7.36], [8.065, 0.122, 8.673], [3.009, 4.195, 12.313], [1.211, 9.486, 13.129], [5.867, 5.476, 12.066], [1.141, 4.42, 7.753], [4.697, 5.555, 5.793], [0.95, 2.549, 14.743], [8.702, 4.758, 10.787], [2.021, 5.082, 5.388], [1.091, 3.98, 6.187], [1.645, 8.641, 10.744], [5.012, 10.506, 12.696], [6.965, 6.523, 6.936], [9.384, 10.367, 9.685], [4.742, 4.103, 9.436], [1.257, 6.269, 9.696], [5.476, 10.496, 8.537], [8.123, 6.859, 9.337], [4.266, 1.364, 6.574], [8.49, 2.088, 6.944], [3.159, 6.142, 5.919], [2.283, 10.496, 5.603], [4.796, 0.82, 9.829], [0.482, 4.408, 11.872], [0.204, 0.878, 9.903], [7.097, 8.423, 15.772], [9.384, 10.019, 6.564], [2.674, 8.983, 6.117], [4.204, 9.258, 6.694], [2.622, 1.268, 6.587], [8.585, 3.684, 6.6], [8.774, 4.814, 7.78], [2.877, 6.382, 7.506], [1.806, 1.167, 9.719], [6.706, 0.15, 6.367], [2.934, 7.616, 5.235], [1.292, 8.655, 6.948], [2.054, 7.034, 12.39], [8.154, 0.487, 7.095], [1.854, 2.555, 6.008], [8.806, 9.95, 11.089], [3.186, 4.532, 9.288], [4.828, 1.425, 13.454], [4.895, 2.459, 9.604], [9.471, 7.399, 7.167], [1.709, 3.36, 11.936], [7.084, 4.106, 6.009], [7.125, 6.525, 11.804], [9.374, 4.068, 12.101], [5.584, 0.317, 11.196], [4.513, 8.802, 15.513], [10.009, 3.853, 5.754], [5.543, 4.683, 8.157], [6.173, 9.801, 13.678], [9.862, 7.085, 11.346], [8.431, 6.347, 10.836], [4.727, 6.217, 12.944], [2.324, 8.807, 12.218], [2.164, 1.002, 8.146], [5.949, 9.484, 15.327], [2.068, 5.464, 8.569], [1.335, 2.363, 13.204], [1.902, 2.535, 10.578], [5.35, 4.992, 10.618], [8.352, 6.4, 7.799], [6.032, 5.204, 6.683], [10.206, 9.215, 8.94], [9.668, 3.674, 21.987], [2.162, 10.534, 21.368], [9.255, 1.58, 19.78], [4.218, 5.469, 16.989], [3.203, 8.586, 19.894], [1.821, 9.675, 15.777], [3.605, 8.934, 21.816], [8.917, 4.902, 13.402], [8.013, 4.771, 20.043], [8.928, 8.05, 16.282], [10.246, 9.018, 23.631], [6.202, 4.074, 20.641], [2.193, 1.939, 23.293], [3.374, 1.898, 21.63], [5.94, 2.92, 14.3], [5.138, 6.023, 20.657], [6.013, 4.546, 17.128], [4.422, 3.716, 21.783], [8.979, 1.755, 21.782], [2.378, 10.562, 19.285], [8.021, 9.394, 20.079], [7.103, 5.09, 22.527], [6.25, 0.266, 20.73], [7.908, 3.903, 17.358], [10.059, 7.368, 21.746], [7.505, 8.081, 23.558], [6.23, 6.954, 22.606], [10.258, 3.577, 18.278], [10.173, 10.509, 21.492], [1.797, 3.89, 21.493], [2.274, 8.986, 23.447], [6.881, 2.287, 21.198], [0.788, 9.094, 19.457], [0.919, 7.26, 23.206], [2.016, 7.15, 21.508], [4.378, 0.796, 19.672], [6.979, 7.744, 19.369], [2.764, 5.627, 19.626], [2.185, 5.365, 23.516], [9.678, 10.22, 19.278], [5.385, 8.428, 18.476], [2.554, 5.148, 14.861], [9.104, 5.237, 18.372], [2.287, 2.132, 19.788], [9.012, 5.578, 21.748], [6.616, 4.76, 15.239], [1.402, 3.928, 19.297], [2.016, 4.292, 17.385], [1.331, 7.194, 19.472], [3.316, 5.511, 21.807], [0.805, 3.722, 23.187], [6.042, 0.423, 16.137], [8.675, 8.877, 22.153], [10.188, 1.757, 23.475], [5.18, 1.35, 17.848], [10.541, 5.514, 20.077], [3.346, 0.196, 17.386], [7.672, 10.671, 22.151], [4.273, 6.743, 18.578], [10.209, 5.548, 23.528], [8.574, 7.301, 18.282], [5.689, 8.726, 21.369], [7.719, 7.166, 21.178], [6.294, 6.026, 18.406], [4.234, 7.101, 22.868], [4.6, 0.358, 22.054], [6.774, 0.791, 18.744], [2.31, 2.39, 15.691], [0.791, 5.579, 16.036], [9.117, 9.722, 17.443], [4.8, 3.026, 16.16], [0.98, 10.607, 23.081], [9.126, 5.778, 16.118], [7.828, 2.551, 14.826], [1.695, 0.803, 16.449], [10.503, 3.784, 15.241], [8.722, 0.442, 13.091], [3.221, 9.001, 16.593], [3.259, 4.066, 16.183], [5.498, 3.277, 18.769], [8.397, 4.486, 14.982], [8.878, 1.778, 17.035], [2.7, 7.688, 17.635], [0.42, 6.358, 17.841], [3.109, 5.669, 13.192], [9.47, 9.316, 14.802], [0.216, 1.211, 15.323], [3.778, 9.408, 12.537], [6.206, 4.032, 12.767], [0.666, 8.988, 14.67], [0.528, 7.365, 15.269], [0.859, 0.739, 18.026]]}, "run_times": ["melt and quench of 2 cells with the learned potential PET-MAD, 64 runs (164 atoms): 2,962 to 7,570 s each on 4 vCPUs (AMD EPYC).", "r²SCAN relaxation, 128 runs (164 atoms): 256 to 1,338 s each on 16 vCPUs (AMD EPYC, Intel Xeon).", "HSE06 single point, 4 runs (164 atoms): 573 to 1,251 s each on 16 vCPUs (AMD EPYC, Intel Xeon)."]}